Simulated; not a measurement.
{"formula": "K2FeF4", "space_group": "I4/mmm", "property": "orbital make-up of the electronic states", "method": {"name": "r²SCAN+U (U = 2.5 eV on Fe), with Löwdin's projections of the states", "program": "our DFT code", "known_error": "In our tests on eleven compounds of Cr to Ni, VASP's U, which acts on other orbitals than our DFT code's, gave the d states 1 to 9 points more of the valence edge, in one made the lowest empty state another band's, and moved the d states' centre up by up to 0.4 eV and the anion's p down by up to 0.6 in the five where those were compared, while another choice of orbitals often changes a share by 10 to 60% of itself."}, "notes": ["Our DFT code projects the states on free atoms' orbitals, made orthogonal by Löwdin's method, and our own script averages over energy, so counts and shares are approximate.", "A shell's centre is the mean energy of the middle 80% of its filled states, over all its element's atoms, and its marks are the means around their 10% and 90% points. Its count includes its share of the bonds, so a formally empty shell has one too.", "What a shell has below the lowest energy that is counted, as in the 2s bands of N, O and F, is left out, so its count can be short.", "Energies are from the valence-band top, and states are counted down to −12 eV, or −17 for K 3p. A shell may have gaps between its marks, so its centre is a mean and needn't be a level. Weight in a distant band can pull a mark far out, and the centre too.", "The U lowers the filled states of the shell that it acts on and raises the empty ones, so these figures depend on its size.", "The shares of the highest filled and the lowest empty state are means over any states that are degenerate with them. Those within 0.3 eV can differ, since a flatter band nearby can outweigh that state.", "The remaining notes are on the crystal's structure and ground state.", "In our tests on five chlorides and bromides, the gap in r²SCAN with a U was up to 1.5 eV too narrow. We have tested no fluoride, whose gap may be several eV too narrow.", "r²SCAN+U can choose the wrong magnetic order, or give one to a crystal that really has none."], "caution": "Some of these results are doubtful; see the notes after them.", "values": {"filled_shells": {"K 3p": {"electrons_per_atom": 6.0, "centre_eV": -13.52, "lower_mark_eV": -13.6, "upper_mark_eV": -13.4}, "Fe 3d": {"electrons_per_atom": 6.2, "centre_eV": -3.29, "lower_mark_eV": -6.4, "upper_mark_eV": -0.3}, "F 2p": {"electrons_per_atom": 5.8, "centre_eV": -4.94, "lower_mark_eV": -6.4, "upper_mark_eV": -3.7}}, "shares_within_0.3_eV_of_the_valence_band_top_percent": {"Fe 3d": 92, "F 2p": 7, "the rest": 1}, "shares_within_0.3_eV_of_the_conduction_band_bottom_percent": {"Fe 3d": 2, "F 2p": 1, "the rest": 97}, "shares_of_the_highest_filled_state_percent": {"Fe 3d": 92, "F 2p": 8}, "shares_of_the_lowest_empty_state_percent": {"Fe 3d": 1, "the rest": 98}}, "structure": {"cell": {"a": 4.175, "c": 12.849}, "sites": [["K", "4e", 0, 0, 0.3584], ["Fe", "2a", 0, 0, 0], ["F", "4c", 0, 0.5, 0], ["F", "4e", 0, 0, 0.1565]], "relaxed_in": "r²SCAN+U (U = 2.5 eV on Fe)", "starting_structure": "a calculated one from the Materials Cloud three-dimensional crystals database, as copied in the data set Massive Atomic Diversity"}, "ground_state": {"method": "r²SCAN+U", "program": "our DFT code", "energy_above_hull_meV_per_atom": 0, "magnetic_order": "antiferromagnetic"}, "notes_on_the_results": {"notes": ["The highest energy at which K 3p holds most of the states is −13.36 eV, and the next band begins 5.95 eV above that.", "The rest of the states lies in shells that aren't named, such as most elements' outer s, or in no orbital, as between the atoms. At the conduction-band bottom it is so large that the named shells are a poor description. Most metals' empty p shells aren't projected on, so their neighbours' counts and shares take in part of that weight.", "The remaining notes are on the crystal's structure and ground state.", "The electrons with a U may settle in several states, and this is the lowest that a search found in this cell."]}, "run_times": {"this_property": ["Our DFT code, r²SCAN+U single point with density of states (14 atoms, 5×5×5 k-mesh, 1,210-point k-mesh for the density of states, spin-polarised): 47 s on 16 vCPUs (AMD EPYC)."]}}